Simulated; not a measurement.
{"formula": "SrPt2B2C", "space_group": "I4/mmm", "property": "relaxed structure and formation energy", "method": {"name": "r²SCAN", "program": "our DFT code", "known_error": "On alloys and other crystals with few anions or none in our tests, it missed measured formation enthalpies by 0.05 eV per atom and volumes by 1.5% on average. Its competing phases and elements may have used any of our builds. Put on one zero, their energies agreed within 0.13 meV per atom in nine of ten, but about one magnetic run in fifty ended in another state."}, "notes": ["A learned potential took the relaxation's first steps, and DFT finished it. No distortion of lower symmetry was looked for, except any that an order of spins or orbitals brings, so the crystal may be unstable against one.", "The values with spin–orbit coupling rest on a further run, with no atom moved. All the others leave it out. In our tests on six compounds, our DFT code and VASP differed by 0.01 eV per atom on average in the coupling's effect on the formation energy.", "The hull is built from a list of measured and predicted phases of these elements, in the same method. Most of those were relaxed by a learned potential and then loosely by DFT, which in a few left the potential's cell as it was.", "In our tests the cohesive energies of 22 transition metals missed by 0.4 eV per atom on average, and a compound carries its elements' errors in proportion.", "The states at the Fermi level are averaged over about 0.1 eV.", "Our list of phases has no other structure of this formula, so none was compared."], "values": {"formation_energy_eV_per_atom": -0.564, "energy_above_hull_meV_per_atom": 39, "cohesive_energy_eV_per_atom": 6.09, "band_gap_eV": 0.0, "states_at_fermi_level_per_eV_per_atom": 0.13, "unenhanced_sommerfeld_coefficient_mJ_per_K2_per_mol_of_atoms": 0.31, "density_g_per_cm3": 10.52, "volume_Å3_per_atom": 13.45, "magnetic_order": "none", "formation_energy_with_spin_orbit_eV_per_atom": -0.546, "band_gap_with_spin_orbit_eV": 0.0, "states_at_fermi_level_with_spin_orbit_per_eV_per_atom": 0.15, "dimensions_of_bonding": 3, "is_polar": false, "nearest_neighbours_Å": {"B–C": 1.47, "Pt–B": 2.28, "Sr–C": 2.77}, "neighbours": {"Sr": "4 C at 2.77 Å [SrC₄ square]", "Pt": "4 B at 2.28 Å and 4 Pt at 2.77 Å [PtB₄ tetrahedron, angles 105 to 118°]", "B": "1 C at 1.47 Å and 4 Pt at 2.28 Å", "C": "2 B at 1.47 Å (180° apart) and 4 Sr at 2.77 Å"}, "shortest_distances_of_other_pairs_Å": {"Sr–Pt": 3.28, "Sr–Sr": 3.91}, "lowest_mixture_of_other_formulas": [{"formula": "Sr3Pt7B2", "space_group": "R-3m", "share_of_atoms": 0.471, "formation_energy_eV_per_atom": -0.859, "structure_is_from": "OQMD"}, {"formula": "SrB6", "space_group": "Pm-3m", "share_of_atoms": 0.275, "formation_energy_eV_per_atom": -0.527, "structure_is_from": "the Materials Project"}, {"formula": "C", "share_of_atoms": 0.167}, {"formula": "SrPt6B2", "space_group": "P6/mmm", "share_of_atoms": 0.088, "formation_energy_eV_per_atom": -0.614, "structure_is_by_analogy": true}], "energy_above_that_mixture_meV_per_atom": 39}, "structure": {"cell": {"a": 3.912, "c": 10.551}, "sites": [["Sr", "2a", 0, 0, 0], ["Pt", "4d", 0, 0.5, 0.25], ["B", "4e", 0, 0, 0.3606], ["C", "2b", 0, 0, 0.5]], "relaxed_in": "r²SCAN", "before_relaxation": {"source": "a calculated one from the Alexandria database", "space_group": "I4/mmm", "cell": {"a": 3.93, "c": 10.642}, "sites": [["Sr", "2a", 0, 0, 0], ["Pt", "4d", 0, 0.5, 0.25], ["B", "4e", 0, 0, 0.3614], ["C", "2b", 0, 0, 0.5]]}}, "notes_on_the_results": {"notes": ["Through its 4 C, Sr shares edges with 4 Sr, and corners with 4 Sr (Sr–C–Sr 180°). That count leaves out Pt and B.", "The formation energy is relative to fcc Sr (ferromagnetic in r²SCAN, unlike the real metal; the moments lower that metal by about 8 meV per Sr atom), fcc Pt, α-rhombohedral B and graphite.", "No lower state came from starting with parallel spins.", "Its electrons could fill whole bands, but these overlap the next by at least 1.20 eV."]}, "run_times": {"relaxation_and_ground_state": ["The learned potential PET-MAD, first guess at the structure, which DFT may not use (6 atoms): 15 s on 4 vCPUs (AMD EPYC).", "Our DFT code, r²SCAN single point, 5 runs (6 atoms): from 6 s (400 k-points, light settings) to 9 s (400 k-points, spin-polarised, light settings) on 4 vCPUs (AMD EPYC), summing to 39 s.", "Our DFT code, r²SCAN relaxation (6 atoms, 512 k-points, 5 steps): 13 s on 4 vCPUs (AMD EPYC).", "Our DFT code, r²SCAN single point with band energies (6 atoms, 576 k-points, bands at 284 k-points): 14 s on 4 vCPUs (AMD EPYC).", "Our DFT code, r²SCAN single point with density of states (6 atoms, 243 k-points, 1,944-point k-mesh for the density of states): 11 s on 4 vCPUs (AMD EPYC).", "Our DFT code, r²SCAN+SOC single point with density of states (6 atoms, 243 k-points, 1,944-point k-mesh for the density of states): 12 s on 16 vCPUs (AMD EPYC).", "Together these used 9.3 vCPU-minutes."]}}